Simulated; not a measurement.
{"formula": "CoPt9Sn2", "space_group": "P4/mmm", "property": "relaxed structure and formation energy", "method": {"name": "r²SCAN", "program": "our DFT code", "known_error": "On magnetic metals in our tests, it missed measured formation enthalpies by 0.08 eV per atom and volumes by 2% on average. Its competing phases and elements may have used any of our builds. Put on one zero, their energies agreed within 0.13 meV per atom in nine of ten, but about one magnetic run in fifty ended in another state."}, "notes": ["A learned potential took the relaxation's first steps, and DFT finished it. No distortion of lower symmetry was looked for, except any that an order of spins or orbitals brings, so the crystal may be unstable against one.", "The values with spin–orbit coupling rest on a further run, with no atom moved and the spins started along c. All the others leave it out. In our tests on six compounds, our DFT code and VASP differed by 0.01 eV per atom on average in the coupling's effect on the formation energy.", "The hull is built from a list of measured and predicted phases of these elements, in the same method. Most of those were relaxed by a learned potential and then loosely by DFT, which in a few left the potential's cell as it was.", "In our tests the cohesive energies of 22 transition metals missed by 0.4 eV per atom on average, and a compound carries its elements' errors in proportion.", "The states at the Fermi level are averaged over about 0.1 eV.", "A label such as Pt1 counts that element's sites, in the structure's order.", "The formation energy is relative to ferromagnetic fcc Co (lower in r²SCAN than its usual form), fcc Pt and grey Sn.", "Our list of phases has no other structure of this formula, so none was compared.", "r²SCAN puts the magnetic metals Cr, Fe and Co too low in energy beside many of their compounds, so one that has been made can seem unstable, most of all where that element is among its competing phases. In our tests, the formation energies of CoSb, Co₂P, Zr₂Co, HfCo₂, FeGe, FeSi and Cr₃Si lay about 0.1 to 0.2 eV per atom above measured ones, but those of Pt's alloys with Cr or Fe (CrPt₃, FePt, FePt₃ and Fe₃Pt) lay about as far below. r²SCAN puts grey tin, the reference for Sn, about 0.1 eV per atom too far below white tin, the metal (against the real difference in Mehl et al., arXiv:2010.07168). So a metal's formation energy can be about 0.1 eV too high for each Sn atom, as our fit to measured intermetallics also finds, with a wide scatter. That changes its energy above the hull only where elemental Sn is a competing phase.", "r²SCAN can give a metal moments that are too large, or that the real one lacks, and can choose the wrong order."], "structure": {"cell": {"a": 3.975, "c": 11.946}, "sites": [["Co", "1a", 0, 0, 0], ["Pt", "1c", 0.5, 0.5, 0], ["Pt", "2e", 0, 0.5, 0.5], ["Pt", "2h", 0.5, 0.5, 0.33], ["Pt", "4i", 0, 0.5, 0.1568], ["Sn", "2g", 0, 0, 0.3268]], "relaxed_in": "r²SCAN", "before_relaxation": {"source": "a calculated one from the Alexandria database", "space_group": "P4/mmm", "cell": {"a": 4.004, "c": 12.031}, "sites": [["Co", "1a", 0, 0, 0], ["Pt", "1c", 0.5, 0.5, 0], ["Pt", "2e", 0, 0.5, 0.5], ["Pt", "2h", 0.5, 0.5, 0.3295], ["Pt", "4i", 0, 0.5, 0.1559], ["Sn", "2g", 0, 0, 0.3267]]}}, "values": {"formation_energy_eV_per_atom": -0.29, "energy_above_hull_meV_per_atom": 15, "cohesive_energy_eV_per_atom": 5.49, "band_gap_eV": 0.0, "states_at_fermi_level_per_eV_per_atom": 0.59, "unenhanced_sommerfeld_coefficient_mJ_per_K2_per_mol_of_atoms": 1.4, "density_g_per_cm3": 18.06, "volume_Å3_per_atom": 15.73, "magnetic_order": "antiferromagnetic", "kind_of_order_is_decided_in_this_method": true, "net_moment_μB_per_formula_unit": 0.0, "formation_energy_with_spin_orbit_eV_per_atom": -0.258, "band_gap_with_spin_orbit_eV": 0.0, "states_at_fermi_level_with_spin_orbit_per_eV_per_atom": 0.56, "dimensions_of_bonding": 3, "is_polar": false, "nearest_neighbours_Å": {"Co–Pt": 2.73, "Pt–Pt": 2.73, "Pt–Sn": 2.81}, "neighbours": {"Co": "12 Pt (8 at 2.73 and 4 at 2.81 Å) [cuboctahedron]", "Pt1": "8 Pt at 2.73 Å and 4 Co at 2.81 Å [cuboctahedron]", "Pt2": "8 Pt (4 at 2.81 and 4 at 2.84 Å) and 4 Sn at 2.87 Å [cuboctahedron]", "Pt3": "4 Sn at 2.81 Å and 8 Pt (4 at 2.84 and 4 at 2.87 Å) [cuboctahedron]", "Pt4": "2 Co at 2.73 Å, 8 Pt (2 at 2.73, 4 at 2.81 and 2 at 2.87 Å) and 2 Sn at 2.84 Å [cuboctahedron]", "Sn": "12 Pt (4 at 2.81, 4 at 2.84 and 4 at 2.87 Å) [cuboctahedron]"}, "shortest_distances_of_other_pairs_Å": {"Co–Sn": 3.9, "Co–Co": 3.97, "Sn–Sn": 3.97}, "lowest_mixture_of_other_formulas": [{"formula": "Pt3Sn", "space_group": "Pm-3m", "share_of_atoms": 0.667, "formation_energy_eV_per_atom": -0.393, "structure_is_from": "the Materials Project"}, {"formula": "Co2Pt7", "space_group": "Fmmm", "share_of_atoms": 0.25, "formation_energy_eV_per_atom": -0.123, "structure_is_by_analogy": true}, {"formula": "CoPt2", "space_group": "I4/mmm", "share_of_atoms": 0.083, "formation_energy_eV_per_atom": -0.152, "structure_is_from": "Alexandria"}], "energy_above_that_mixture_meV_per_atom": 15}, "run_times": {"relaxation_and_ground_state": ["The learned potential PET-OMat, first guess at the structure, which DFT may not use (12 atoms): 6 s on 4 vCPUs (AMD EPYC).", "Our DFT code, r²SCAN single point, 7 runs (12 atoms): from 14 s (243 k-points, light settings) to 32 s (256 k-points, spin-polarised, light settings) on 4 vCPUs (Intel Xeon), summing to 3.0 min.", "Our DFT code, r²SCAN single point, 9 runs (spin-polarised): from 22 s (24 atoms, 100 k-points, light settings) to 2.0 min (48 atoms, 64 k-points, light settings) on 16 vCPUs (Intel Xeon), summing to 6.6 min.", "Our DFT code, r²SCAN relaxation (12 atoms, 196 k-points, spin-polarised, 5 steps): 19 s on 16 vCPUs (Intel Xeon).", "Our DFT code, r²SCAN single point with band energies (24 atoms, 324 k-points, bands at 77 k-points, spin-polarised): 87 s on 16 vCPUs (Intel Xeon).", "Our DFT code, r²SCAN single point with density of states (24 atoms, 50 k-points, 400-point k-mesh for the density of states, spin-polarised): 32 s on 16 vCPUs (Intel Xeon).", "Our DFT code, r²SCAN+SOC single point with density of states (24 atoms, 50 k-points, 400-point k-mesh for the density of states): 2.1 min on 16 vCPUs (Intel Xeon).", "Together these used 3.1 vCPU-hours."]}}